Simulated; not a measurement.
{"formula": "HgAu2O4", "space_group": "I4_1/a", "property": "refractive index and optical absorption", "method": {"name": "r²SCAN by independent particles, moved to HSE06's gap, without excitons, local fields, phonons or spin–orbit coupling", "program": "dft", "known_error": "In our tests on 54 crystals with direct gaps over 1.2 eV, it missed the refractive index measured below the gap by 3% on average, while Abbe numbers were about a quarter too high, and absorption near the edge was often only half the measured."}, "notes": ["The onsets share the error of HSE06's gap. In our one test on a compound with trivalent Cu, Ag or Au, the mixed-valent AgO, HSE06's gap was a few tenths of an eV narrower than the measured one, though it often overstates other metals' gaps between d levels."], "caution": "Some of these results are doubtful; see the notes after them.", "structure": {"origin_choice": 2, "cell": {"a": 6.021, "c": 10.221}, "sites": [["Hg", "4a", 0, 0.25, 0.125], ["Au", "8d", 0, 0, 0.5], ["O", "16f", 0.1642, 0.0404, 0.3312]], "relaxed_in": "r²SCAN", "starting_structure": "a guess, made by putting other elements into another crystal's structure, and relaxing or resizing it with learned potentials"}, "values": {"refractive_index_at_long_wavelengths": 2.64, "electronic_permittivity": 6.98, "refractive_index_at_589_nm": 2.82, "refractive_index_at_589_nm_by_polarisation": {"across c": 2.76, "along c": 2.94}, "birefringence_at_long_wavelengths": 0.168, "birefringence_at_589_nm": 0.185, "abbe_number": null, "onset_of_direct_absorption_at_1_per_μm_eV": 2.69, "onset_above_band_gap_eV": 0.58, "onset_of_direct_absorption_at_10_per_μm_eV": 3.8, "direct_absorption_at_589_nm_per_μm": 0, "efficiency_of_an_ideal_solar_cell_0.5_μm_thick_by_direct_absorption_percent": 7.2}, "ground_state": {"method": "r²SCAN", "program": "dft", "energy_above_hull_meV_per_atom": 0, "magnetic_order": "none"}, "notes_on_the_results": {"notes": ["Every transition is moved up by 1.07 eV, which makes the least direct gap 2.12 eV, as in HSE06. That is also its band gap.", "The transition across r²SCAN's least direct gap, at Γ, is forbidden or nearly so: its Kane energy 2|p|²/m is under 0.01 eV. The first transition at that point whose mean Kane energy is 1 eV or more lies 1.87 eV higher.", "Direct absorption that is under 1 per μm, but can still matter in a thick piece, begins at the least direct gap of 2.12 eV.", "Some polarisation reaches 1 per μm at 2.67 eV, and at 2.95 eV all of them do, a spread of 0.28 eV. By axis, it is first reached at 2.67 eV across c and 2.95 eV along c.", "Up to 9 eV, the mean ε₂, smoothed by 0.1 eV, has peaks of 18 at 4.9 eV and 6.9 at 7.5 eV.", "The mean index rises by 0.1818 from 656 to 486 nm, for an Abbe number of 10.0, which doesn't count, since the crystal absorbs at or near those wavelengths.", "Sunlight (AM1.5G) offers 12.1 mA/cm² above the band gap of 2.12 eV, of which a film 500 nm thick on a mirror, with no reflection at its front, absorbs 4.4. With only the radiative loss of a perfect absorber with that gap, a film's efficiency would be 7.2%. That is as uncertain as the absorption near the edge.", "The shift exceeds the gap that it corrects, so the strength of the absorption near the edge is uncertain. If p, d or f levels of Hg and Au form a band edge, spin–orbit coupling mixes them, which can brighten a weak or forbidden transition, though not one that parity forbids, and can shrink the spread between polarisations.", "In hindsight, the test on AgO probably shows no error of HSE06's.", "The remaining notes are on the crystal's structure and ground state.", "In our tests on compounds of Rh, Ir, Pd, Pt or Au with oxygen or a halogen, so narrow a gap in r²SCAN was typically 45 to 65% narrower than HSE06's, which may itself be too wide."]}, "run_times": {"this_property": ["HSE06 single point with band energies (14 atoms, 75 k-points, bands at 2 k-points): 26 s on 16 vCPUs (Intel Xeon).", "r²SCAN single point with independent-particle optics (14 atoms, 5×5×5 k-mesh, 123 bands, k·p interpolation between the k-points): 47 s on 4 vCPUs (Intel Xeon).", "r²SCAN single point with independent-particle optics (14 atoms, 5×5×5 k-mesh, 1 k-point for the optics, 19 empty bands): 27 s on 4 vCPUs (Intel Xeon).", "Together these used 12 vCPU-minutes."]}}